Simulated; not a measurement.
{"material": "amorphous Ti₀.₆Zr₀.₄O₂ on monolayer MoTe₂", "family": "amorphous insulators on monolayer channels", "design": {"channel": "MoTe2", "host": "Ti", "guest": "Zr", "share": 0.4, "nitrogen": 0}, "what": "one periodic stack of amorphous Ti₀.₆Zr₀.₄O₂ and monolayer MoTe₂, with two interfaces", "formula": "Mo12Ti28Zr19H8O98Te24", "method": "A stack is periodic, with one perfect trigonal prismatic sheet of 12 formula units between the two faces of a film of the insulator. The film was melted and quenched alone by the learned potential PET-MAD, with every mass set to 25 u, and four hydrogens on each face, which extra anions balance (two H₂O in an oxide). Restraints kept it within 21 Å, the anions apart, and each hydrogen on an anion near its face. That potential, with D3's dispersion, laid the sheet on the film and set the stack's height. Then r²SCAN+rVV10 relaxed its atoms for up to about eight steps at Γ, and r²SCAN at one other k-point lined up the sheet and the film's middle by the potentials at their atoms. The insulator's edges are medians over 6 cells of the glass alone, which PET-MAD quenched and r²SCAN relaxed. They are from PBE0 with 1/ε∞ of exact exchange, in one snapshot of PET-MAD's zero-point and 300 K vibrations. The sheet is cut from the 2H crystal, as r²SCAN+rVV10 relaxes that. Its edges are the free sheet's in HSE06, each moved as spin–orbit coupling moves r²SCAN's. The code is our DFT code, but for the crystal, the spin–orbit shifts and the glass's ε∞, which are VASP's.", "check_against_measurements": {"summary": "This method failed its check, against 20 barriers for holes by photoemission on MoS₂ and WS₂ of one or more layers. A change of insulator was 1.31 eV off (root mean square), where 0.5 was allowed and predicting no change gives 1.28. The values were 1.0 eV off, and the worst, one each of TiO₂ and ZnO, 2.5 eV. Three changes of channel on silica were 0.95 eV off, against 0.57. Six conduction edges by internal photoemission were from 0.4 eV too low to 1.4 eV too high. These figures are from before hydrogen was tethered to the anions in the melt. The channel's gap, which the barrier for electrons subtracts, is unchecked, as are the density, the permittivity and the bonds.", "properties": {}}, "caveats": ["The barriers rest on the dipoles of the film's faces, which the potential and the assumed amount of hydrogen set, and the standard errors leave that out. The potential feels no long-range field, and nothing keeps a film unpolarised. So a stack's barriers are for the film's middle, between faces whose own can differ by 2 eV. An insulator that is grown on a sheet may meet it quite differently, and its screening of the sheet's gap isn't included.", "A stack has a gap if r²SCAN gives it over 0.3 eV at its one k-point. The others are averaged in, and the mean is unsound if they are the majority.", "By our own rule, a cell is partly crystallised if its cations' strongest Bragg peak is over half a perfect crystal's. Glassy ones have 0.15 to 0.4 of it, and some lie between.", "The hybrid's gaps of these glasses can miss those of real films by about 2 eV either way. Silica's is 9.9 eV against a measured 8.9 (Afanas'ev and Stesmans, 2000).", "The quick quench leaves defects in some films, such as molecules of water, or silicon with under four anions."], "this_stack": {"electron_barrier_ev": 0.177, "hole_barrier_ev": 3.417, "r2scan_gap_at_one_k_point_ev": 0.904}, "mean_of_all_stacks": {"electron_barrier_ev": 0.27, "hole_barrier_ev": 3.325, "percent_with_a_gap": 100.0}, "partly_crystallised": false, "strongest_bragg_peak_of_the_cations": 0.234, "closest_pair_across_without_hydrogen": {"atoms": "Te–O", "angstrom": 3.14}, "hydrogens_on_no_anion": 0, "oxygens_with_two_or_more_hydrogens": 1, "quench_ps": 13.8, "structure_from_learned_potential": {"lattice_angstrom": [[12.271, 0.0, 0.0], [-6.135, 10.627, 0.0], [0.0, 0.0, 26.865]], "sites_fractional": [["Mo", 0.1558, 0.6646, 0.0709], ["Te", 0.8222, 0.3306, 0.0036], ["Te", 0.8197, 0.3289, 0.1374], ["Mo", 0.3224, 0.9983, 0.0701], ["Te", 0.9889, 0.6637, 0.004], ["Te", 0.9881, 0.6636, 0.1373], ["Mo", 0.1539, 0.1635, 0.0716], ["Te", 0.8225, 0.8301, 0.0035], ["Te", 0.8223, 0.8314, 0.1371], ["Mo", 0.3214, 0.4978, 0.0715], ["Te", 0.9896, 0.1648, 0.0038], ["Te", 0.9868, 0.163, 0.1381], ["Mo", 0.4891, 0.8314, 0.0702], ["Te", 0.1552, 0.4972, 0.0044], ["Te", 0.1542, 0.4973, 0.1379], ["Mo", 0.4879, 0.3316, 0.0698], ["Te", 0.1551, 0.9981, 0.0039], ["Te", 0.1559, 0.9969, 0.1376], ["Mo", 0.6558, 0.6641, 0.0705], ["Te", 0.3182, 0.3299, 0.0049], ["Te", 0.3222, 0.3307, 0.1377], ["Mo", 0.8229, 0.9978, 0.07], ["Te", 0.488, 0.6628, 0.0039], ["Te", 0.49, 0.6657, 0.1373], ["Mo", 0.6545, 0.164, 0.0698], ["Te", 0.3219, 0.8306, 0.0036], ["Te", 0.3235, 0.8324, 0.1373], ["Mo", 0.8213, 0.4966, 0.0705], ["Te", 0.4878, 0.1646, 0.0028], ["Te", 0.4883, 0.166, 0.1359], ["Mo", 0.989, 0.8308, 0.0706], ["Te", 0.6553, 0.4974, 0.0032], ["Te", 0.6546, 0.4966, 0.1372], ["Mo", 0.9879, 0.3301, 0.071], ["Te", 0.6553, 0.9972, 0.0033], ["Te", 0.6566, 0.9978, 0.1363], ["O", 0.9453, 0.0112, 0.4242], ["O", 0.9892, 0.5022, 0.7549], ["Ti", 0.6417, 0.4969, 0.7791], ["O", 0.0017, 0.7729, 0.5753], ["O", 0.1727, 0.7063, 0.4917], ["O", 0.4741, 0.6308, 0.5191], ["O", 0.7614, 0.0298, 0.7904], ["O", 0.038, 0.8256, 0.4659], ["Zr", 0.2229, 0.0115, 0.4765], ["O", 0.9633, 0.9595, 0.609], ["O", 0.4001, 0.3641, 0.6737], ["Ti", 0.9687, 0.6249, 0.3823], ["Ti", 0.186, 0.8908, 0.7335], ["O", 0.0391, 0.0921, 0.3167], ["O", 0.8151, 0.2949, 0.5902], ["Zr", 0.3497, 0.4288, 0.7323], ["O", 0.1607, 0.4839, 0.3942], ["Zr", 0.8731, 0.7551, 0.7876], ["O", 0.8076, 0.7765, 0.4467], ["O", 0.3682, 0.5972, 0.6092], ["O", 0.2249, 0.7205, 0.5972], ["O", 0.762, 0.0414, 0.6002], ["O", 0.6735, 0.2425, 0.3118], ["O", 0.6329, 0.0814, 0.5238], ["Ti", 0.6354, 0.9298, 0.6473], ["Zr", 0.8876, 0.8142, 0.5211], ["Zr", 0.8121, 0.5852, 0.595], ["O", 0.4357, 0.4404, 0.5682], ["O", 0.0979, 0.5298, 0.6697], ["O", 0.1997, 0.9953, 0.7856], ["Ti", 0.9885, 0.3597, 0.4066], ["Zr", 0.9678, 0.608, 0.7073], ["O", 0.8154, 0.9414, 0.5139], ["O", 0.37, 0.7469, 0.4191], ["O", 0.4542, 0.8474, 0.6675], ["O", 0.2547, 0.2074, 0.7329], ["O", 0.4465, 0.4048, 0.7958], ["O", 0.4129, 0.5154, 0.4212], ["O", 0.3998, 0.0411, 0.3418], ["O", 0.5941, 0.0003, 0.4103], ["Ti", 0.2645, 0.1523, 0.6694], ["Ti", 0.3783, 0.0796, 0.5761], ["Ti", 0.4417, 0.9765, 0.7085], ["Ti", 0.8883, 0.0967, 0.3236], ["Ti", 0.6974, 0.6751, 0.6902], ["O", 0.8206, 0.6112, 0.517], ["O", 0.3539, 0.585, 0.7098], ["O", 0.1455, 0.0035, 0.4006], ["O", 0.5181, 0.0909, 0.6012], ["O", 0.1462, 0.7112, 0.3829], ["Ti", 0.2505, 0.4182, 0.434], ["O", 0.1483, 0.1853, 0.6366], ["O", 0.6231, 0.469, 0.3607], ["O", 0.96, 0.5355, 0.5553], ["Ti", 0.1456, 0.7524, 0.5523], ["O", 0.7263, 0.6152, 0.8261], ["Zr", 0.9703, 0.1238, 0.4876], ["Ti", 0.6579, 0.2327, 0.5667], ["Ti", 0.1184, 0.0906, 0.5758], ["O", 0.2643, 0.3476, 0.4969], ["O", 0.8024, 0.0982, 0.4609], ["Zr", 0.647, 0.575, 0.4186], ["Zr", 0.8607, 0.4859, 0.4876], ["O", 0.1896, 0.1905, 0.8277], ["Ti", 0.4634, 0.6857, 0.4557], ["O", 0.112, 0.4386, 0.5734], ["O", 0.799, 0.1076, 0.2715], ["O", 0.8824, 0.5086, 0.645], ["O", 0.6539, 0.387, 0.5863], ["O", 0.5757, 0.2318, 0.409], ["Zr", 0.9354, 0.1137, 0.6403], ["O", 0.7749, 0.9607, 0.3565], ["Ti", 0.9755, 0.8693, 0.4131], ["Zr", 0.2837, 0.486, 0.5467], ["Ti", 0.3583, 0.2731, 0.839], ["O", 0.9424, 0.7573, 0.3643], ["Ti", 0.0314, 0.8691, 0.6436], ["O", 0.8676, 0.7234, 0.6574], ["O", 0.6231, 0.0681, 0.6815], ["O", 0.2638, 0.9287, 0.5363], ["O", 0.3255, 0.2011, 0.3403], ["Ti", 0.1238, 0.0865, 0.773], ["O", 0.3987, 0.2091, 0.6213], ["O", 0.53, 0.0925, 0.7584], ["O", 0.0929, 0.9755, 0.7001], ["O", 0.5505, 0.0703, 0.2258], ["O", 0.9916, 0.1213, 0.7264], ["Zr", 0.4256, 0.3239, 0.5101], ["O", 0.9698, 0.2885, 0.6533], ["O", 0.5707, 0.4536, 0.4715], ["O", 0.1778, 0.2679, 0.3978], ["O", 0.6494, 0.3486, 0.7851], ["O", 0.8139, 0.3176, 0.4156], ["Ti", 0.1576, 0.1384, 0.3638], ["O", 0.9416, 0.2417, 0.3581], ["O", 0.0261, 0.7552, 0.7649], ["Ti", 0.5403, 0.3631, 0.642], ["O", 0.8216, 0.2533, 0.7409], ["O", 0.3293, 0.0298, 0.6931], ["O", 0.5703, 0.5588, 0.7311], ["Ti", 0.9787, 0.4296, 0.6072], ["O", 0.1936, 0.0064, 0.6142], ["O", 0.6374, 0.5496, 0.6361], ["O", 0.5509, 0.9509, 0.3144], ["O", 0.5748, 0.8358, 0.5823], ["O", 0.7396, 0.7183, 0.5679], ["O", 0.9538, 0.9495, 0.796], ["Zr", 0.4323, 0.9116, 0.3726], ["O", 0.7252, 0.3135, 0.5027], ["O", 0.791, 0.5894, 0.7386], ["O", 0.2668, 0.5572, 0.4787], ["Zr", 0.7363, 0.9112, 0.428], ["O", 0.623, 0.7509, 0.6581], ["Ti", 0.4082, 0.1394, 0.3947], ["Zr", 0.6725, 0.1576, 0.4525], ["O", 0.9029, 0.502, 0.3387], ["O", 0.6149, 0.3109, 0.6849], ["Ti", 0.8497, 0.9872, 0.7503], ["Ti", 0.6439, 0.0946, 0.2831], ["O", 0.3064, 0.8436, 0.7409], ["O", 0.7778, 0.8028, 0.7402], ["Zr", 0.5566, 0.6443, 0.5887], ["O", 0.0132, 0.1646, 0.5615], ["O", 0.5981, 0.7219, 0.4114], ["Ti", 0.1924, 0.6403, 0.4352], ["Ti", 0.673, 0.956, 0.5372], ["O", 0.0509, 0.0066, 0.5107], ["Zr", 0.0179, 0.3715, 0.7235], ["O", 0.1058, 0.7765, 0.6749], ["Zr", 0.7195, 0.3749, 0.3622], ["O", 0.5864, 0.8517, 0.4816], ["O", 0.3362, 0.1924, 0.4461], ["O", 0.3589, 0.9949, 0.4335], ["O", 0.3085, 0.7576, 0.3158], ["O", 0.4054, 0.357, 0.8982], ["O", 0.7842, 0.9805, 0.6845], ["O", 0.2667, 0.1454, 0.5376], ["Ti", 0.6657, 0.2113, 0.723], ["O", 0.0044, 0.5254, 0.4374], ["O", 0.4334, 0.1783, 0.838], ["Zr", 0.299, 0.6648, 0.6602], ["O", 0.1687, 0.3756, 0.7493], ["O", 0.4855, 0.1965, 0.5287], ["O", 0.8096, 0.5462, 0.4217], ["O", 0.0306, 0.3046, 0.461], ["H", 0.4657, 0.0016, 0.2297], ["H", 0.337, 0.1601, 0.3117], ["H", 0.3321, 0.6944, 0.3109], ["H", 0.2277, 0.7175, 0.3349], ["H", 0.5851, 0.2834, 0.8066], ["H", 0.7736, 0.1137, 0.7843], ["H", 0.4133, 0.1095, 0.8152], ["H", 0.4555, 0.4472, 0.8987]]}, "structure_after_r2scan": {"lattice_angstrom": [[12.271, 0.0, 0.0], [-6.135, 10.627, 0.0], [0.0, 0.0, 26.865]], "sites_fractional": [["Mo", 0.1053, 0.6361, 0.0669], ["Te", 0.7725, 0.3025, 0.9998], ["Te", 0.7707, 0.3008, 0.1338], ["Mo", 0.2724, 0.9702, 0.066], ["Te", 0.939, 0.6354, 0.9997], ["Te", 0.939, 0.6357, 0.134], ["Mo", 0.1032, 0.1345, 0.0674], ["Te", 0.7727, 0.8018, 0.9994], ["Te", 0.7726, 0.8029, 0.1334], ["Mo", 0.2715, 0.4697, 0.0674], ["Te", 0.9395, 0.1366, 0.9995], ["Te", 0.9373, 0.1348, 0.1342], ["Mo", 0.439, 0.8015, 0.0656], ["Te", 0.1052, 0.4691, 0.0002], ["Te", 0.1046, 0.4693, 0.1341], ["Mo", 0.4385, 0.3031, 0.0664], ["Te", 0.1046, 0.9694, 0.9997], ["Te", 0.1057, 0.9682, 0.1337], ["Mo", 0.6058, 0.6359, 0.0666], ["Te", 0.2686, 0.3012, 0.0013], ["Te", 0.2716, 0.3022, 0.1339], ["Mo", 0.7734, 0.9693, 0.0659], ["Te", 0.4382, 0.6335, 0.9995], ["Te", 0.4396, 0.6369, 0.1336], ["Mo", 0.6046, 0.1356, 0.0662], ["Te", 0.2716, 0.8024, 0.9994], ["Te", 0.2741, 0.804, 0.1329], ["Mo", 0.773, 0.4691, 0.0669], ["Te", 0.4386, 0.1372, 0.9989], ["Te", 0.438, 0.1367, 0.1328], ["Mo", 0.9389, 0.8016, 0.0667], ["Te", 0.6068, 0.4694, 0.9999], ["Te", 0.6056, 0.4692, 0.1335], ["Mo", 0.9384, 0.3018, 0.067], ["Te", 0.606, 0.9694, 0.999], ["Te", 0.606, 0.9676, 0.1319], ["O", 0.9552, 0.0178, 0.4259], ["O", 0.9983, 0.5088, 0.7552], ["Ti", 0.6495, 0.5018, 0.7802], ["O", 0.0128, 0.7798, 0.5767], ["O", 0.1856, 0.7134, 0.4924], ["O", 0.4863, 0.6381, 0.5207], ["O", 0.7774, 0.0395, 0.7911], ["O", 0.0501, 0.8324, 0.4667], ["Zr", 0.235, 0.0167, 0.4771], ["O", 0.974, 0.9655, 0.6105], ["O", 0.4128, 0.3704, 0.6754], ["Ti", 0.9821, 0.6333, 0.3838], ["Ti", 0.1978, 0.8959, 0.7339], ["O", 0.0521, 0.0983, 0.3179], ["O", 0.828, 0.3042, 0.5905], ["Zr", 0.3595, 0.4327, 0.7341], ["O", 0.1732, 0.491, 0.3955], ["Zr", 0.884, 0.76, 0.79], ["O", 0.8191, 0.784, 0.4482], ["O", 0.3799, 0.6038, 0.6102], ["O", 0.235, 0.7241, 0.5978], ["O", 0.7733, 0.0494, 0.6016], ["O", 0.6898, 0.2506, 0.3149], ["O", 0.6455, 0.0887, 0.5248], ["Ti", 0.6475, 0.9384, 0.6488], ["Zr", 0.8978, 0.8196, 0.5224], ["Zr", 0.8212, 0.591, 0.5959], ["O", 0.4496, 0.4474, 0.5695], ["O", 0.1078, 0.5352, 0.6704], ["O", 0.2129, 0.0005, 0.7862], ["Ti", 0.0005, 0.3663, 0.4075], ["Zr", 0.9771, 0.6148, 0.708], ["O", 0.8264, 0.9485, 0.5155], ["O", 0.3831, 0.7542, 0.4197], ["O", 0.4663, 0.8526, 0.6686], ["O", 0.2663, 0.2131, 0.7336], ["O", 0.4569, 0.408, 0.7963], ["O", 0.4264, 0.5226, 0.4226], ["O", 0.4155, 0.0503, 0.3432], ["O", 0.6071, 0.0065, 0.4111], ["Ti", 0.2756, 0.1581, 0.6703], ["Ti", 0.3882, 0.0835, 0.5771], ["Ti", 0.4535, 0.9818, 0.7096], ["Ti", 0.9005, 0.1024, 0.3243], ["Ti", 0.7093, 0.6813, 0.6918], ["O", 0.8327, 0.6184, 0.5181], ["O", 0.3628, 0.5886, 0.7104], ["O", 0.156, 0.011, 0.4016], ["O", 0.5289, 0.0964, 0.602], ["O", 0.1588, 0.7176, 0.3837], ["Ti", 0.2634, 0.4249, 0.4345], ["O", 0.161, 0.192, 0.6373], ["O", 0.6357, 0.4765, 0.3622], ["O", 0.9765, 0.5463, 0.5555], ["Ti", 0.1538, 0.7543, 0.5532], ["O", 0.7335, 0.6203, 0.8266], ["Zr", 0.9816, 0.1305, 0.4885], ["Ti", 0.6695, 0.239, 0.5673], ["Ti", 0.1294, 0.0961, 0.5763], ["O", 0.2785, 0.3555, 0.4977], ["O", 0.8141, 0.1053, 0.4623], ["Zr", 0.6576, 0.5818, 0.4198], ["Zr", 0.8733, 0.4927, 0.4885], ["O", 0.2032, 0.1962, 0.8283], ["Ti", 0.4754, 0.6938, 0.4571], ["O", 0.1254, 0.4462, 0.5746], ["O", 0.8138, 0.1156, 0.2729], ["O", 0.894, 0.5156, 0.6451], ["O", 0.6647, 0.3938, 0.5866], ["O", 0.5886, 0.2397, 0.4107], ["Zr", 0.947, 0.12, 0.6413], ["O", 0.7862, 0.9663, 0.3572], ["Ti", 0.986, 0.8762, 0.4145], ["Zr", 0.2966, 0.4933, 0.5474], ["Ti", 0.3709, 0.2788, 0.8418], ["O", 0.9525, 0.7635, 0.366], ["Ti", 0.0428, 0.8747, 0.6443], ["O", 0.879, 0.7286, 0.6589], ["O", 0.6329, 0.0748, 0.6828], ["O", 0.2726, 0.9333, 0.5374], ["O", 0.3405, 0.2098, 0.3416], ["Ti", 0.1368, 0.0916, 0.7744], ["O", 0.409, 0.2149, 0.6219], ["O", 0.5382, 0.0965, 0.76], ["O", 0.1066, 0.9824, 0.7007], ["O", 0.5717, 0.0966, 0.2269], ["O", 0.0039, 0.1261, 0.726], ["Zr", 0.4381, 0.3302, 0.5113], ["O", 0.9802, 0.2945, 0.6544], ["O", 0.5824, 0.4586, 0.4725], ["O", 0.1901, 0.2747, 0.3988], ["O", 0.6588, 0.351, 0.7829], ["O", 0.827, 0.3252, 0.4175], ["Ti", 0.1716, 0.1459, 0.364], ["O", 0.9532, 0.2461, 0.3601], ["O", 0.0363, 0.7618, 0.7645], ["Ti", 0.5501, 0.3693, 0.6422], ["O", 0.8306, 0.2589, 0.7417], ["O", 0.3414, 0.0352, 0.6935], ["O", 0.5811, 0.5669, 0.7329], ["Ti", 0.9927, 0.4383, 0.6084], ["O", 0.2041, 0.0123, 0.6148], ["O", 0.6488, 0.5557, 0.6376], ["O", 0.5649, 0.9596, 0.314], ["O", 0.5861, 0.843, 0.5839], ["O", 0.7509, 0.7248, 0.5693], ["O", 0.9671, 0.9553, 0.7966], ["Zr", 0.4474, 0.9192, 0.3716], ["O", 0.7366, 0.3201, 0.5037], ["O", 0.8004, 0.5957, 0.7399], ["O", 0.2795, 0.5642, 0.4795], ["Zr", 0.7474, 0.92, 0.4286], ["O", 0.6356, 0.7575, 0.6594], ["Ti", 0.4216, 0.1467, 0.396], ["Zr", 0.6843, 0.1642, 0.4535], ["O", 0.9163, 0.5095, 0.3407], ["O", 0.625, 0.3149, 0.6842], ["Ti", 0.8637, 0.9937, 0.7513], ["Ti", 0.6589, 0.1055, 0.2831], ["O", 0.3162, 0.8468, 0.741], ["O", 0.792, 0.8096, 0.7413], ["Zr", 0.5678, 0.6513, 0.5906], ["O", 0.025, 0.1707, 0.5628], ["O", 0.6104, 0.7299, 0.413], ["Ti", 0.2055, 0.6472, 0.4358], ["Ti", 0.6843, 0.9621, 0.5385], ["O", 0.0618, 0.012, 0.5122], ["Zr", 0.0277, 0.3775, 0.7248], ["O", 0.1172, 0.7828, 0.6753], ["Zr", 0.7333, 0.3836, 0.3639], ["O", 0.5969, 0.8591, 0.4829], ["O", 0.3477, 0.1983, 0.4473], ["O", 0.3704, 0.0012, 0.4347], ["O", 0.3223, 0.7663, 0.3156], ["O", 0.4152, 0.3622, 0.8999], ["O", 0.795, 0.9876, 0.6858], ["O", 0.2778, 0.1507, 0.5384], ["Ti", 0.674, 0.2191, 0.7253], ["O", 0.0174, 0.5331, 0.4387], ["O", 0.4497, 0.1872, 0.8399], ["Zr", 0.3105, 0.6708, 0.6615], ["O", 0.1779, 0.3798, 0.7501], ["O", 0.4963, 0.2006, 0.5297], ["O", 0.8218, 0.553, 0.4234], ["O", 0.0434, 0.3112, 0.4619], ["H", 0.4903, 0.0217, 0.2233], ["H", 0.3567, 0.1786, 0.311], ["H", 0.3465, 0.7099, 0.3008], ["H", 0.2407, 0.7169, 0.3331], ["H", 0.599, 0.2896, 0.8069], ["H", 0.7888, 0.1229, 0.7837], ["H", 0.4275, 0.1162, 0.8179], ["H", 0.4144, 0.4377, 0.9092]]}, "definitions": "The barrier for holes is the channel's valence edge less the insulator's, and that for electrons is the insulator's conduction edge less the channel's. By our own rule, the glass's valence edge passes over one filled level for every 20 anions, which in oxides usually puts it 0.2 to 0.7 eV under the highest, and with nitrogen can put it further. Its conduction edge passes over up to as many empty levels that are spread over fewer than ten atoms.", "run_times": ["r²SCAN and HSE06 on the channel in our DFT code, 2 runs (3 to 12 atoms): 17 to 235 s each on 16 vCPUs (AMD EPYC, Intel Xeon).", "melt, quench and vibrations of the glass with PET-MAD, 6 runs (105 atoms): 2,243 to 2,755 s each on 4 vCPUs (AMD EPYC).", "r²SCAN relaxation of the glass in our DFT code, 6 runs (105 atoms): 144 to 437 s each on 16 vCPUs (AMD EPYC, Intel Xeon).", "levels of the glass in our DFT code, once with HSE06 and twice with dielectric-dependent PBE0, 6 runs (105 atoms): 324 to 544 s each on 16 vCPUs (AMD EPYC, Intel Xeon).", "melt and quench of the film with PET-MAD, 16 runs (153 atoms): 1,922 to 3,632 s each on 4 vCPUs (AMD EPYC, Intel Xeon).", "relaxation of the sheet on the film with PET-MAD and D3, 16 runs (189 atoms): 472 to 1,123 s each on 4 vCPUs (AMD EPYC).", "r²SCAN+rVV10 relaxation of the stack in our DFT code, 16 runs (189 atoms): 152 to 613 s each on 16 vCPUs (AMD EPYC, Intel Xeon)."]}